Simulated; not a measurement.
{"material": "amorphous Hf₇₇Al₁₅Zr₈ oxynitride with 22% N", "nominal_atomic_percent": {"Al": 5.49, "Hf": 28.16, "N": 13.95, "O": 49.47, "Zr": 2.93}, "how_its_cells_were_made": "The learned potential PET-MAD-S 1.6 cooled 6 melts of about 99 atoms (starting temperature 4300 to 4500 K) at 94 to 99 K/ps, with its pressure corrected to DFT's, to 45% of their starting temperature, and then to 300 K in a few ps. VASP, in r²SCAN+rVV10 without spin, then relaxed each glass's atoms and volume at 0 K. Springs kept the hot anions from pairing. So fast a quench leaves more disorder than a real glass has, and the composition may really crystallise or unmix.", "cell": "Number 2 of 6. One cell's values scatter about the glass's.", "atoms_in_the_cell": {"Al": 5, "Hf": 27, "N": 13, "O": 48, "Zr": 3}, "structure": {"method": "A learned potential's quench, last relaxed in r²SCAN+rVV10 by our DFT code.", "cubic_cell_side_angstrom": 10.484, "positions_angstrom": {"Al": [[0.91, 9.03, 0.07], [2.31, 0.79, 4.46], [6.55, 7.72, 1.88], [8.8, 9.74, 7.37], [4.53, 8.77, 3.74]], "Hf": [[9.02, 2.52, 2.23], [0.11, 6.76, 7.79], [1.91, 6.85, 4.88], [3.44, 7.37, 1.45], [3.22, 7.36, 8.38], [6.38, 4.94, 2.76], [6.47, 7.27, 8.06], [4.96, 2.34, 3.88], [5.35, 5.01, 10.07], [1.88, 4.22, 6.98], [8.21, 9.73, 0.44], [2.45, 0.86, 1.15], [8.63, 5.08, 0.2], [7.26, 0.11, 4.06], [1.33, 9.7, 7.28], [5.21, 9.76, 9.58], [10.1, 1.66, 9.46], [7.68, 7.5, 5.19], [4.97, 4.93, 6.41], [5.43, 1.97, 0.84], [1.2, 4.52, 10.07], [9.98, 6.94, 2.38], [10.0, 1.64, 5.78], [8.4, 4.48, 7.58], [2.37, 3.91, 2.54], [10.05, 4.59, 4.54], [4.71, 10.15, 6.43]], "N": [[1.34, 2.89, 8.68], [9.79, 5.23, 8.98], [5.5, 0.77, 8.04], [0.54, 5.7, 6.08], [1.3, 8.34, 8.91], [4.78, 5.91, 8.34], [1.9, 5.67, 8.51], [5.88, 1.21, 5.3], [3.93, 0.72, 10.24], [2.92, 0.5, 7.05], [9.98, 8.76, 1.31], [4.86, 8.62, 7.79], [1.98, 2.83, 0.98]], "O": [[9.66, 3.28, 0.35], [0.84, 3.08, 5.65], [5.44, 6.25, 1.26], [0.0, 5.67, 0.99], [8.7, 9.11, 4.38], [6.09, 6.56, 6.12], [6.79, 1.81, 2.72], [5.7, 4.16, 4.54], [9.11, 6.39, 4.17], [1.04, 0.32, 10.18], [8.31, 4.27, 2.97], [0.2, 3.2, 3.1], [6.55, 6.82, 3.5], [6.49, 3.84, 7.29], [10.46, 0.77, 7.54], [8.89, 10.21, 9.08], [9.16, 1.12, 3.82], [3.47, 7.34, 3.59], [4.7, 3.19, 9.81], [8.07, 6.67, 1.44], [7.43, 8.72, 6.98], [6.82, 8.38, 10.0], [4.98, 8.65, 2.04], [3.59, 10.05, 4.51], [7.34, 9.38, 2.27], [4.26, 1.17, 2.28], [6.59, 0.53, 0.14], [8.46, 6.4, 6.93], [2.95, 2.46, 4.14], [2.34, 8.05, 6.47], [8.26, 0.56, 6.23], [3.99, 8.01, 10.12], [0.81, 0.14, 5.22], [9.24, 0.92, 1.0], [3.17, 5.4, 5.64], [8.8, 3.48, 5.78], [0.69, 8.09, 3.72], [6.86, 3.93, 0.81], [1.17, 5.52, 3.4], [5.97, 9.06, 4.75], [10.06, 8.62, 6.88], [7.19, 5.55, 9.26], [3.76, 3.36, 7.12], [2.2, 8.91, 1.28], [2.72, 5.47, 1.0], [8.55, 2.52, 8.33], [4.62, 3.77, 2.27], [1.46, 0.52, 2.9]], "Zr": [[6.82, 1.85, 7.09], [10.34, 9.83, 3.2], [3.36, 1.88, 8.54]]}}, "density": {"method": "The volume that VASP's r²SCAN+rVV10 gave after the learned potential's quench.", "known_error": "It was 4% from the measured density (root mean square) in 45 oxide glasses and dense films.", "g_per_cm3": 8.9}, "thermal_conductivity": {"method": "Calculated by the harmonic theory of Allen and Feldman, in r²SCAN+rVV10 without spin, by our plane-wave PAW DFT code. That relaxed the cell's atoms again at its volume, to 0.003 eV/Å, and found its force constants by perturbation theory, at 500 eV and Γ. They were interpolated to 4×4×4 wavevectors, with the long-ranged forces of the Born charges. A mode's diffusivity sums its couplings to the others by the heat flux, and we gave that sum's delta function a Gaussian's standard deviation of 1.2 meV, which is four spacings of the lower half of the modes. The modes have Bose–Einstein statistics, and the structure is frozen at every temperature. Anharmonicity, the long free paths of sound waves, any electrons' heat and a film's interfaces are left out.", "known_error": "It usually reads low, and it failed its check on films. For about 55 bulk oxide glasses at room temperature, it gave a median 0.8 of the measured value, and 0.65 to 1.1 for eight in ten. About a quarter of those were measured as diffusivities, which we multiplied by our own heat capacities. For 19 oxide and nitride films the median was 0.8 too, but that range was 0.5 to 1.6, and it predicted the changes between one laboratory's films no better than assuming none. In–Zn and In–Ga–Zn oxides read 0.45 to 0.75, and no oxide of Hf or Zr could be checked. Other temperatures are nearly unchecked, and the cold values can be much lower still, as Si₃N₄'s was at 100 K.", "at_300_k_w_per_m_k": 0.867, "along_x_y_and_z_at_300_k_w_per_m_k": [0.839, 0.901, 0.862], "by_temperature_w_per_m_k": {"100 K": 0.423, "150 K": 0.583, "200 K": 0.708, "250 K": 0.8, "300 K": 0.867, "400 K": 0.952, "500 K": 1.0, "600 K": 1.03}}, "dielectric_response": {"method": "Perturbation theory in r²SCAN+rVV10 by our DFT code, on a shifted 2×2×2 mesh, with the ions' part from the harmonic modes at Γ. One soft mode can dominate that part in a cell.", "known_error": "These weren't themselves checked against measurements. In 356 oxide cells both constants were a median 2% above those of a method in VASP, whose static constant erred by about 25% against measured oxides. That one was 1.6 to 1.8 times too high for five of nine films with much La or Zr, and only 0.4 to 0.6 of the four highest measured constants, those of Nb₂O₅, SrTa₂O₆, LaLuO₃ and a bismuth borate.", "electronic_dielectric_constant": 5.01, "static_dielectric_constant": 25.1, "mean_born_charges_e": {"Al": 3.08, "Hf": 4.96, "N": -3.19, "O": -2.56, "Zr": 5.05}}, "run_times": ["r²SCAN+rVV10 relaxation, perturbation theory with a field and Allen–Feldman sums in our DFT code (96 atoms): 727 s on 16 vCPUs (AMD EPYC)."]}